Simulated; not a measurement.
{"formula": "BiHfSe", "space_group": "C2/m", "property": "relaxed structure and formation energy", "method": {"name": "r²SCAN+rVV10", "program": "dft"}, "notes": ["A learned potential took the relaxation's first steps, and DFT finished it. No distortion of lower symmetry was looked for, except any that an order of spins or orbitals brings, so the crystal may be unstable against one.", "The values with spin–orbit coupling rest on a further run, with no atom moved. All the others leave it out.", "The hull is built from a list of measured and predicted phases of these elements, in the same method. Most of those were relaxed by a learned potential and then loosely by DFT, which in a few left the potential's cell as it was.", "In our tests the cohesive energies of 22 transition metals missed by 0.4 eV per atom on average, and a compound carries its elements' errors in proportion.", "Without spin–orbit coupling, which lowers free atoms of Tl, Pb, Bi and Po, the cohesive energy is too high.", "The states at the Fermi level are averaged over about 0.1 eV.", "Our list of phases has no other structure of this formula, so none was compared."], "values": {"formation_energy_eV_per_atom": -0.835, "energy_above_hull_meV_per_atom": 82, "cohesive_energy_eV_per_atom": 4.81, "band_gap_eV": 0.0, "states_at_fermi_level_per_eV_per_atom": 0.26, "unenhanced_sommerfeld_coefficient_mJ_per_K2_per_mol_of_atoms": 0.61, "density_g_per_cm3": 9.98, "volume_Å3_per_atom": 25.86, "magnetic_order": "none", "formation_energy_with_spin_orbit_eV_per_atom": -0.826, "band_gap_with_spin_orbit_eV": 0.0, "states_at_fermi_level_with_spin_orbit_per_eV_per_atom": 0.32, "dimensions_of_bonding": 3, "is_polar": false, "nearest_neighbours_Å": {"Hf–Se": 2.64, "Bi–Hf": 3.1}, "neighbours": {"Bi": "4 Hf (2 at 3.10 and 2 at 3.15 Å) and 4 Bi (1 at 3.27, 1 at 3.30 and 2 at 3.56 Å)", "Hf": "3 Se (1 at 2.64 and 2 at 2.65 Å), 4 Bi (2 at 3.10 and 2 at 3.15 Å) and 4 Hf (2 at 3.56 and 2 at 3.72 Å)", "Se": "3 Hf (1 at 2.64 and 2 at 2.65 Å) [SeHf₃ trigonal pyramid]"}, "lowest_mixture_of_other_formulas": [{"formula": "HfSe", "space_group": "P-6m2", "share_of_atoms": 0.667, "formation_energy_eV_per_atom": -1.375, "structure_is_by_analogy": true}, {"formula": "Bi", "share_of_atoms": 0.333}], "energy_above_that_mixture_meV_per_atom": 82}, "structure": {"cell": {"a": 14.081, "b": 3.565, "c": 6.533, "beta": 108.86}, "sites": [["Bi", "4i", 0.0129, 0, 0.2579], ["Hf", "4i", 0.353, 0, 0.9367], ["Se", "4i", 0.2838, 0, 0.2672]], "relaxed_in": "r²SCAN+rVV10", "before_relaxation": {"source": "a calculated one from the Alexandria database", "space_group": "C2/m", "cell": {"a": 14.151, "b": 3.564, "c": 6.734, "beta": 107.72}, "sites": [["Bi", "4i", 0.0119, 0, 0.2549], ["Hf", "4i", 0.3516, 0, 0.9409], ["Se", "4i", 0.2823, 0, 0.2633]]}}, "notes_on_the_results": {"notes": ["Through its 3 Se, Hf shares edges with 2 Hf, and corners with 2 Hf (Hf–Se–Hf 85°). That count leaves out Bi.", "The formation energy is relative to rhombohedral Bi, hcp Hf and trigonal Se.", "No lower state came from starting with parallel spins.", "Its electrons could fill whole bands, but these overlap the next by at least 1.53 eV."], "on_the_method": {"known_error": "On compounds with a large volume per atom in our tests, it missed measured formation enthalpies by 0.06 eV per atom and volumes by 1.7% on average. Its competing phases and elements may have used any of our builds. Put on one zero, their energies agreed within 0.13 meV per atom in nine of ten, but about one magnetic run in fifty ended in another state."}}, "run_times": {"relaxation_and_ground_state": ["The learned potential PET-MAD, first guess at the structure, which DFT may not use (6 atoms): 14 s on 4 vCPUs (AMD EPYC).", "r²SCAN+rVV10 single point, 2 runs (6 atoms): 18 s (60 k-points, spin-polarised) and 18 s (225 k-points, light settings) on 4 vCPUs (Intel Xeon).", "r²SCAN+rVV10 single point, 3 runs (6 atoms): from 13 s (648 k-points) to 14 s (225 k-points, spin-polarised, light settings) on 16 vCPUs (Intel Xeon), summing to 40 s.", "r²SCAN+rVV10 relaxation (6 atoms, 240 k-points, 8 steps): 16 s on 16 vCPUs (Intel Xeon).", "r²SCAN+rVV10 single point with band energies (6 atoms, 288 k-points, bands at 404 k-points): 16 s on 16 vCPUs (Intel Xeon).", "r²SCAN+rVV10 single point with density of states (6 atoms, 135 k-points, 1,080-point k-mesh for the density of states): 13 s on 16 vCPUs (Intel Xeon).", "r²SCAN+rVV10+SOC single point with density of states (6 atoms, 135 k-points, 1,080-point k-mesh for the density of states): 34 s on 16 vCPUs (Intel Xeon).", "Together these used 35 vCPU-minutes."]}}